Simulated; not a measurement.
{"formula": "Cr2Zn2Al7", "space_group": "C2/m", "property": "magnetic moments under pressure", "method": {"name": "r²SCAN, from cells of slightly less and more volume with the shape and atoms relaxed, at 0 K", "program": "dft", "known_error": "In our tests of r²SCAN on three strongly magnetic metals, the net moment's fall with pressure was within 12% of the measured one in two of them, but three times too small in YFe₂, and in 29 crystals whose d ln m/d ln V was 1 or more, another meta-GGA found no magnetic order in half, and typically differed by a factor of two in the rest."}, "notes": ["The remaining notes are on the crystal's structure and ground state.", "r²SCAN puts the magnetic metals Cr, Fe and Co too low in energy beside many of their compounds, so one that has been made can seem unstable, most of all where that element is among its competing phases.", "r²SCAN can give a metal moments that are too large, or that the real one lacks, and can choose the wrong order."], "structure": {"cell": {"a": 6.572, "b": 8.056, "c": 6.532, "beta": 107.51}, "sites": [["Cr", "4i", 0.3924, 0, 0.6732], ["Zn", "4g", 0, 0.284, 0], ["Al", "2c", 0, 0, 0.5], ["Al", "4i", 0.1947, 0, 0.9608], ["Al", "8j", 0.2011, 0.3037, 0.6685]], "relaxed_in": "r²SCAN", "starting_structure": "a calculated one from the Alexandria database"}, "values": {"log_moment_slope_with_log_volume": 2.22, "hydrostatic_bulk_modulus_GPa": 95.1}, "ground_state": {"method": "r²SCAN", "program": "dft", "energy_above_hull_meV_per_atom": 66, "magnetic_order": "antiferromagnetic"}, "notes_on_the_results": {"notes": ["With 2% less and more volume (steps of 0.02 in ln V), and the shape and atoms relaxed, in the same magnetic order, the pressure changes by +2.01 and −1.80 GPa, which is a bulk modulus of 95.1 GPa. Each 1% of volume changes a by 0.37%, b by 0.32% and c by 0.30%, and the angles too.", "The integral of the spin density's size, which is 0.54 μB per atom, changes by −4.38% when squeezed and by +4.52% when stretched, so d ln m/d ln V is 2.22."]}, "run_times": {"this_property": ["r²SCAN relaxation in a fixed cell, 7 runs (22 atoms, 280 k-points, spin-polarised): from 26 s (2 steps) to 1.9 min (4 steps) on 16 vCPUs, summing to 5.9 min."]}}